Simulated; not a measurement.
{"material": "amorphous Ta₇₁Hf₂₉ oxide", "nominal_atomic_percent": {"Hf": 8.64, "O": 70.19, "Ta": 21.16}, "how_its_cells_were_made": "The learned potential PET-MAD-S 1.6 cooled 6 melts of about 104 atoms (starting temperature 4200 to 4500 K) at 92 to 99 K/ps, with its pressure corrected to DFT's, to 45% of their starting temperature, and then to 300 K in a few ps. VASP, in r²SCAN+rVV10 without spin, then relaxed each glass's atoms and volume at 0 K. Springs kept the hot anions from pairing. So fast a quench leaves more disorder than a real glass has, and the composition may really crystallise or unmix.", "cell": "Number 5 of 6. One cell's values scatter about the glass's.", "atoms_in_the_cell": {"Hf": 9, "O": 73, "Ta": 22}, "structure": {"method": "A learned potential's quench, last relaxed in r²SCAN+rVV10 by our DFT code.", "cubic_cell_side_angstrom": 11.191, "positions_angstrom": {"Hf": [[11.1, 10.68, 6.53], [7.82, 4.33, 0.3], [5.36, 11.1, 4.45], [4.86, 9.46, 10.06], [2.65, 2.05, 7.47], [4.4, 4.43, 0.15], [1.68, 6.7, 0.64], [5.45, 6.77, 4.88], [5.68, 1.82, 9.66]], "O": [[6.2, 9.25, 8.16], [9.46, 9.0, 0.67], [1.9, 6.43, 7.0], [6.22, 10.36, 2.8], [2.13, 4.13, 3.64], [5.73, 8.78, 5.23], [8.37, 10.2, 9.5], [1.32, 1.85, 0.93], [7.15, 0.54, 5.37], [8.74, 4.39, 9.58], [0.03, 5.4, 8.98], [3.95, 5.36, 5.01], [0.1, 9.97, 10.06], [9.6, 5.26, 4.3], [10.31, 0.51, 4.87], [5.12, 6.95, 7.02], [8.0, 4.84, 2.24], [0.13, 5.96, 2.08], [7.62, 6.93, 9.01], [4.16, 8.96, 0.72], [2.05, 8.13, 1.9], [1.32, 10.62, 2.53], [6.12, 5.63, 0.56], [1.96, 3.97, 7.75], [10.37, 0.34, 1.74], [5.19, 7.44, 10.01], [0.42, 4.24, 5.51], [4.07, 3.7, 2.03], [4.55, 1.65, 3.96], [0.6, 9.62, 4.96], [5.33, 7.21, 2.93], [3.11, 3.06, 5.73], [10.95, 7.02, 11.01], [0.93, 9.05, 7.46], [10.6, 7.44, 5.83], [9.27, 10.12, 7.08], [10.18, 1.2, 10.49], [2.04, 7.79, 10.16], [1.37, 0.59, 7.17], [5.91, 4.03, 3.95], [7.36, 2.13, 8.65], [4.39, 1.75, 8.21], [7.99, 7.87, 6.44], [6.61, 8.68, 0.5], [10.78, 8.48, 2.8], [6.69, 4.67, 7.81], [2.24, 4.78, 10.86], [5.65, 0.02, 10.29], [3.53, 0.26, 1.29], [3.94, 2.46, 10.79], [8.78, 6.19, 0.16], [9.8, 7.95, 8.69], [8.73, 2.72, 0.94], [7.28, 5.97, 4.94], [3.57, 9.18, 8.43], [8.54, 2.46, 3.71], [4.61, 4.96, 9.37], [3.16, 8.42, 5.8], [8.19, 7.68, 2.42], [6.2, 3.3, 10.97], [1.44, 6.4, 4.51], [1.73, 2.12, 9.42], [9.26, 5.39, 7.35], [3.78, 9.97, 3.75], [8.87, 10.12, 3.33], [10.9, 3.22, 2.65], [11.01, 3.6, 10.93], [7.88, 3.4, 5.86], [3.7, 6.3, 0.86], [2.72, 10.67, 10.12], [9.47, 2.05, 7.06], [8.01, 11.09, 0.77], [4.5, 10.91, 6.3]], "Ta": [[2.96, 9.81, 2.15], [0.31, 4.69, 3.58], [8.23, 3.53, 7.84], [1.63, 9.29, 9.24], [4.68, 9.16, 6.81], [10.49, 2.15, 1.02], [7.65, 9.65, 1.91], [1.38, 7.8, 5.77], [2.64, 1.17, 11.11], [10.77, 10.3, 3.31], [8.68, 1.56, 5.37], [9.81, 7.33, 1.55], [5.36, 7.31, 1.06], [8.21, 8.89, 8.07], [7.79, 4.23, 3.94], [9.64, 6.29, 9.58], [9.54, 10.68, 10.83], [1.1, 3.98, 9.65], [5.8, 6.2, 8.62], [2.15, 4.85, 5.92], [4.08, 3.47, 3.86], [9.08, 6.45, 5.86]]}}, "density": {"method": "The volume that VASP's r²SCAN+rVV10 gave after the learned potential's quench.", "known_error": "It was 4% from the measured density (root mean square) in 45 oxide glasses and dense films.", "g_per_cm3": 8.0}, "thermal_conductivity": {"method": "Calculated by the harmonic theory of Allen and Feldman, in r²SCAN+rVV10 without spin, by our plane-wave PAW DFT code. That relaxed the cell's atoms again at its volume, to 0.003 eV/Å, and found its force constants by perturbation theory, at 500 eV and Γ. They were interpolated to 4×4×4 wavevectors, with the long-ranged forces of the Born charges. A mode's diffusivity sums its couplings to the others by the heat flux, and we gave that sum's delta function a Gaussian's standard deviation of 1 meV, which is four spacings of the lower half of the modes. The modes have Bose–Einstein statistics, and the structure is frozen at every temperature. Anharmonicity, the long free paths of sound waves, any electrons' heat and a film's interfaces are left out.", "known_error": "It usually reads low, and it failed its check on films. For about 55 bulk oxide glasses at room temperature, it gave a median 0.8 of the measured value, and 0.65 to 1.1 for eight in ten. About a quarter of those were measured as diffusivities, which we multiplied by our own heat capacities. For 19 oxide and nitride films the median was 0.8 too, but that range was 0.5 to 1.6, and it predicted the changes between one laboratory's films no better than assuming none. In–Zn and In–Ga–Zn oxides read 0.45 to 0.75, and no oxide of Hf or Zr could be checked. Other temperatures are nearly unchecked, and the cold values can be much lower still, as Si₃N₄'s was at 100 K.", "at_300_k_w_per_m_k": 0.704, "along_x_y_and_z_at_300_k_w_per_m_k": [0.788, 0.681, 0.642], "by_temperature_w_per_m_k": {"100 K": 0.38, "150 K": 0.501, "200 K": 0.589, "250 K": 0.654, "300 K": 0.704, "400 K": 0.77, "500 K": 0.809, "600 K": 0.833}}, "dielectric_response": {"method": "Perturbation theory in r²SCAN+rVV10 by our DFT code, on a shifted 2×2×2 mesh, with the ions' part from the harmonic modes at Γ. One soft mode can dominate that part in a cell.", "known_error": "These weren't themselves checked against measurements. In 356 oxide cells both constants were a median 2% above those of a method in VASP, whose static constant erred by about 25% against measured oxides. That one was 1.6 to 1.8 times too high for five of nine films with much La or Zr, and only 0.4 to 0.6 of the four highest measured constants, those of Nb₂O₅, SrTa₂O₆, LaLuO₃ and a bismuth borate.", "electronic_dielectric_constant": 4.29, "static_dielectric_constant": 19.5, "mean_born_charges_e": {"Hf": 5.37, "O": -2.48, "Ta": 6.04}}, "run_times": ["r²SCAN+rVV10 relaxation, perturbation theory with a field and Allen–Feldman sums in our DFT code (104 atoms): 793 s on 16 vCPUs (AMD EPYC)."]}